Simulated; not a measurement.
{"formula": "Ba2In2O5", "space_group": "Ima2", "property": "Raman spectrum", "method": {"name": "harmonic modes at Γ, from force constants, Born charges and Raman tensors by perturbation theory in r²SCAN, with Placzek's formula for a powder's areas at 532 nm and 300 K, off resonance", "program": "The DFT code, with our own scripts for the modes, their symmetries and their areas", "known_error": "In our tests on 40 insulators, half of 110 measured Raman lines were met within 1.4%, and nine in ten within 7%; the line of largest area was the one that is measured strongest in 8 of 10 crystals (whose spectra we took from memory), and no efficiency was set against a measured one."}, "notes": ["Strongest means of largest area. Widths aren't calculated, and a narrow line may stand taller.", "Only a few kinds of bond are examined in naming a mode's motion, so it may also stretch others.", "Polar modes are given at their transverse frequencies, with only the Raman area that is scattered within about 15 cm⁻¹ of those. Their longitudinal and oblique waves scatter at other frequencies, and are left out of the lines, the total and the shares.", "The remaining notes are on the crystal's structure and ground state.", "The gap of an oxide of Zn, Cd, In or tetravalent Sn in r²SCAN is often half the real one."], "caution": "Some of these results are doubtful; see the notes after them.", "structure": {"cell": {"a": 16.709, "b": 6.135, "c": 5.983}, "sites": [["Ba", "8c", 0.1089, 0.0153, 0], ["In", "4a", 0, 0, 0.4952], ["In", "4b", 0.25, 0.5633, 0.0263], ["O", "4b", 0.25, 0.6332, 0.3687], ["O", "8c", 0.0081, 0.7459, 0.2488], ["O", "8c", 0.1371, 0.0537, 0.4742]], "relaxed_in": "r²SCAN", "starting_structure": "a calculated one from the Materials Project"}, "values": {"lines_allowed_by_symmetry": 51, "strongest_line_cm-1": 590, "strongest_line_percent_of_area": 54, "strongest_line_efficiency_1e-9_per_cm_per_sr": 460, "total_efficiency_1e-9_per_cm_per_sr": 850, "lines": [{"frequency_cm-1": 80, "symmetry": "A1", "area_percent_of_strongest": 8, "kinetic_energy_and_motion": "In 50%, Ba 35%, O 16%"}, {"frequency_cm-1": 82, "symmetry": "B1", "area_percent_of_strongest": 1, "kinetic_energy_and_motion": "Ba 98%"}, {"frequency_cm-1": 88, "symmetry": "B2", "area_percent_of_strongest": "<1", "kinetic_energy_and_motion": "Ba 53%, In 41%"}, {"frequency_cm-1": 88, "symmetry": "A2", "area_percent_of_strongest": 1, "kinetic_energy_and_motion": "Ba 97%"}, {"frequency_cm-1": 92, "symmetry": "A2", "area_percent_of_strongest": "<1", "kinetic_energy_and_motion": "Ba 91%"}, {"frequency_cm-1": 94, "symmetry": "B2", "area_percent_of_strongest": "<1", "kinetic_energy_and_motion": "Ba 88%"}, {"frequency_cm-1": 96, "symmetry": "A1", "area_percent_of_strongest": 4, "kinetic_energy_and_motion": "Ba 48%, In 41%"}, {"frequency_cm-1": 104, "symmetry": "B1", "area_percent_of_strongest": "<1", "kinetic_energy_and_motion": "Ba 86%"}, {"frequency_cm-1": 112, "symmetry": "B2", "area_percent_of_strongest": "<1", "kinetic_energy_and_motion": "In 48%, Ba 44%"}, {"frequency_cm-1": 117, "symmetry": "A2", "area_percent_of_strongest": "<1", "kinetic_energy_and_motion": "Ba 93%"}, {"frequency_cm-1": 124, "symmetry": "B1", "area_percent_of_strongest": "<1", "kinetic_energy_and_motion": "In 60%, Ba 37%"}, {"frequency_cm-1": 130, "symmetry": "B2", "area_percent_of_strongest": "<1", "kinetic_energy_and_motion": "In 82%"}, {"frequency_cm-1": 131, "symmetry": "A1", "area_percent_of_strongest": 7, "kinetic_energy_and_motion": "Ba 66%, In 19%"}, {"frequency_cm-1": 134, "symmetry": "A1", "area_percent_of_strongest": 2, "kinetic_energy_and_motion": "In 53%, Ba 27%, O 20%"}, {"frequency_cm-1": 137, "symmetry": "A2", "area_percent_of_strongest": "<1", "kinetic_energy_and_motion": "In 76%, O 23%"}, {"frequency_cm-1": 140, "symmetry": "B2", "area_percent_of_strongest": "<1", "kinetic_energy_and_motion": "O 44%, In 41%"}, {"frequency_cm-1": 147, "symmetry": "B2", "area_percent_of_strongest": "<1", "kinetic_energy_and_motion": "In 57%, Ba 36%"}, {"frequency_cm-1": 159, "symmetry": "B1", "area_percent_of_strongest": "<1", "kinetic_energy_and_motion": "In 69%, Ba 16%"}, {"frequency_cm-1": 164, "symmetry": "A1", "area_percent_of_strongest": "<1", "kinetic_energy_and_motion": "Ba 70%, In 25%"}, {"frequency_cm-1": 172, "symmetry": "B1", "area_percent_of_strongest": 6, "kinetic_energy_and_motion": "O 99%"}, {"frequency_cm-1": 177, "symmetry": "A2", "area_percent_of_strongest": "<1", "kinetic_energy_and_motion": "O 72%, In 25%"}, {"frequency_cm-1": 178, "symmetry": "B1", "area_percent_of_strongest": "<1", "kinetic_energy_and_motion": "O 97%"}, {"frequency_cm-1": 190, "symmetry": "A1", "area_percent_of_strongest": 3, "kinetic_energy_and_motion": "O 74%, In 23%"}, {"frequency_cm-1": 209, "symmetry": "B2", "area_percent_of_strongest": "<1", "kinetic_energy_and_motion": "O 58%, In 36%"}, {"frequency_cm-1": 219, "symmetry": "B1", "area_percent_of_strongest": "<1", "kinetic_energy_and_motion": "In 49%, O 45%"}, {"frequency_cm-1": 223, "symmetry": "A2", "area_percent_of_strongest": 2, "kinetic_energy_and_motion": "O 90%"}, {"frequency_cm-1": 230, "symmetry": "A1", "area_percent_of_strongest": 8, "kinetic_energy_and_motion": "O 88%"}, {"frequency_cm-1": 238, "symmetry": "A2", "area_percent_of_strongest": "<1", "kinetic_energy_and_motion": "O 98%"}, {"frequency_cm-1": 243, "symmetry": "B2", "area_percent_of_strongest": "<1", "kinetic_energy_and_motion": "O 88%"}, {"frequency_cm-1": 248, "symmetry": "A2", "area_percent_of_strongest": "<1", "kinetic_energy_and_motion": "In 68%, O 21%"}, {"frequency_cm-1": 250, "symmetry": "A1", "area_percent_of_strongest": "<1", "kinetic_energy_and_motion": "O 90%"}, {"frequency_cm-1": 253, "symmetry": "B1", "area_percent_of_strongest": "<1", "kinetic_energy_and_motion": "O 64%, In 31%"}, {"frequency_cm-1": 264, "symmetry": "B2", "area_percent_of_strongest": "<1", "kinetic_energy_and_motion": "O 94%"}, {"frequency_cm-1": 273, "symmetry": "B1", "area_percent_of_strongest": "<1", "kinetic_energy_and_motion": "O 79%, In 17%"}, {"frequency_cm-1": 274, "symmetry": "B2", "area_percent_of_strongest": 1, "kinetic_energy_and_motion": "O 95%"}, {"frequency_cm-1": 286, "symmetry": "A1", "area_percent_of_strongest": 23, "kinetic_energy_and_motion": "O 93%"}, {"frequency_cm-1": 305, "symmetry": "A2", "area_percent_of_strongest": 4, "kinetic_energy_and_motion": "O 97%"}, {"frequency_cm-1": 323, "symmetry": "A1", "area_percent_of_strongest": 2, "kinetic_energy_and_motion": "O 89%"}, {"frequency_cm-1": 352, "symmetry": "B1", "area_percent_of_strongest": "<1", "kinetic_energy_and_motion": "O 100%; stretches In–O"}, {"frequency_cm-1": 361, "symmetry": "B2", "area_percent_of_strongest": "<1", "kinetic_energy_and_motion": "O 85%, In 15%"}, {"frequency_cm-1": 382, "symmetry": "B1", "area_percent_of_strongest": 1, "kinetic_energy_and_motion": "O 97%"}, {"frequency_cm-1": 391, "symmetry": "A2", "area_percent_of_strongest": "<1", "kinetic_energy_and_motion": "O 100%"}, {"frequency_cm-1": 509, "symmetry": "B2", "area_percent_of_strongest": "<1", "kinetic_energy_and_motion": "O 95%; stretches In–O"}, {"frequency_cm-1": 516, "symmetry": "A2", "area_percent_of_strongest": 3, "kinetic_energy_and_motion": "O 89%; stretches In–O"}, {"frequency_cm-1": 529, "symmetry": "A1", "area_percent_of_strongest": "<1", "kinetic_energy_and_motion": "O 94%; stretches In–O"}, {"frequency_cm-1": 543, "symmetry": "A1", "area_percent_of_strongest": "<1", "kinetic_energy_and_motion": "O 94%; stretches In–O"}, {"frequency_cm-1": 544, "symmetry": "B2", "area_percent_of_strongest": "<1", "kinetic_energy_and_motion": "O 95%; stretches In–O"}, {"frequency_cm-1": 559, "symmetry": "B1", "area_percent_of_strongest": "<1", "kinetic_energy_and_motion": "O 87%; stretches In–O"}, {"frequency_cm-1": 590, "symmetry": "A1", "area_percent_of_strongest": 100, "kinetic_energy_and_motion": "O 98%; stretches In–O"}, {"frequency_cm-1": 626, "symmetry": "B2", "area_percent_of_strongest": "<1", "kinetic_energy_and_motion": "O 99%; stretches In–O"}, {"frequency_cm-1": 643, "symmetry": "A2", "area_percent_of_strongest": "<1", "kinetic_energy_and_motion": "O 98%; stretches In–O"}], "optical_modes_by_where_symmetry_allows_them": {"Raman": "12A2", "Raman and infrared": "13A1 + 12B1 + 14B2"}, "mean_electronic_permittivity": 4.16}, "ground_state": {"method": "r²SCAN", "program": "dft", "energy_above_hull_meV_per_atom": 1, "magnetic_order": "none"}, "notes_on_the_results": {"notes": ["In the vibration at 590 cm⁻¹, with the largest move of an atom taken as 0.1 Å, the first-order changes of length include −0.09 to +0.10 Å for In–O (2.04 to 2.32 Å long, and changing most at 2.04) and −0.05 to +0.01 Å for Ba–O (2.65 to 2.89 Å long, and changing most at 2.69).", "With a least direct gap of only 1.40 eV in r²SCAN, the Raman strengths are rough, and in our test a gap of 1.2 eV gave ZnO the wrong strongest line. They grow fast as a gap narrows, so any error in the gap shows in them, and a laser of 2.33 eV that is near the real gap, or above it, gives other strengths, by resonance.", "A separate calculation of its harmonic spectrum, by frozen waves, found no imaginary mode at its own wavevectors.", "The remaining notes are on the crystal's structure and ground state.", "Learned potentials relaxed some other structures of this formula and put them higher, and DFT didn't calculate them, so one may still be lower."]}, "run_times": {"this_property": ["r²SCAN DFPT Γ-point phonons, permittivity and Born charges with their ground state (18 atoms, 72 k-points, further k-points of its own for the field's response): 2.1 min on 16 vCPUs (Intel Xeon).", "r²SCAN DFPT Raman tensors and χ⁽²⁾ with their ground state (18 atoms, 4×4×4 k-mesh, 7×7×7 k-mesh for the density and further k-points of its own for the field's response): 8.9 min on 16 vCPUs (AMD EPYC).", "Together these used 3.0 vCPU-hours."]}}